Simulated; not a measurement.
{"formula": "C14H15ClN2O2S", "space_group": "P-1", "property": "relaxed structure and formation energy", "method": {"name": "r²SCAN+rVV10", "program": "dft", "known_error": "On molecular and organic crystals with hydrogen in our tests, none with a Hubbard U, it put 14 formation energies 0.1 eV per atom below their measured enthalpies, and made volumes 5% too small, on average. Its competing phases and elements may have used any of our builds. Put on one zero, their energies agreed within 0.13 meV per atom in nine of ten, but about one magnetic run in fifty ended in another state."}, "notes": ["The hull is built from a list of measured and predicted phases of these elements, in the same method. Most of those were relaxed by a learned potential and then loosely by DFT, which in a few left the potential's cell as it was.", "The formation energy leaves out zero-point energy, which matters with so much hydrogen, and in our tests those of compounds rich in N–H bonds lay 0.06 to 0.19 eV per atom below their measured enthalpies.", "The cohesive energy is relative to free atoms, and not to free molecules.", "An organic compound can lie far above the hull and still keep, since its bonds change only over high barriers.", "The groups are judged by their atoms' distances, and leave out bonds to metals.", "A label such as C1 counts that element's sites, in the structure's order.", "The formation energy is relative to graphite, H₂ molecules, O₂ molecules, N₂ molecules, orthorhombic S₈ and Cl₂ molecules.", "Our list of phases has no other structure of this formula, so none was compared.", "In a crystal of molecules, the gap in r²SCAN+rVV10 was typically 35 to 45% narrower than by G₀W₀ in our tests."], "values": {"formation_energy_eV_per_atom": -0.182, "energy_above_hull_meV_per_atom": 210, "cohesive_energy_eV_per_atom": 4.83, "band_gap_eV": 2.99, "gap_is_direct": false, "least_direct_gap_eV": 3.08, "density_g_per_cm3": 1.46, "volume_Å3_per_atom": 10.12, "magnetic_order": "none", "covalent_groups_of_non_metals_per_formula_unit": {"C14H15ClN2O2S": 1}, "dimensions_of_bonding": 0, "is_polar": false, "nearest_neighbours_Å": {"H–N": 1.02, "C–H": 1.08, "C–O": 1.23, "C–N": 1.33, "C–C": 1.36, "C–S": 1.69, "C–Cl": 1.74}, "neighbours": {"C1 and C11": "3 H at 1.09 Å and 1 C at 1.49 to 1.51 Å", "C2 and C9": "3 C at 1.36 to 1.53 Å", "C3": "2 O at 1.23 and 1.34 Å and 1 C at 1.46 Å", "C4": "2 H at 1.09 Å (108° apart), 1 O at 1.45 Å and 1 C at 1.51 Å (O–C–C 106°)", "C5": "1 H at 1.09 Å, 1 N at 1.47 Å and 2 C at 1.50 and 1.53 Å", "C6, C10, C12 and C14": "1 H at 1.08 to 1.09 Å and 2 C at 1.39 to 1.40 Å (C–C–C 119 to 121°)", "C7": "2 N at 1.33 and 1.36 Å (116° apart) and 1 S at 1.69 Å", "C8": "2 C at 1.36 and 1.49 Å and 1 N at 1.38 Å", "C13": "2 C at 1.39 Å (121° apart) and 1 Cl at 1.74 Å", "H1, H2, H3, H5, H6, H7, H8, H9, H10, H11, H13, H14 and H15": "1 C at 1.08 to 1.09 Å", "H4": "1 N at 1.03 Å, facing 1 S at 2.30 Å (N–H···S 166°)", "H12": "1 N at 1.02 Å, facing 1 O at 1.97 Å (N–H···O 164°)", "O1": "2 C at 1.34 and 1.45 Å (118° apart)", "O2": "1 C at 1.23 Å", "N1 and N2": "1 H at 1.02 to 1.03 Å and 2 C at 1.33 to 1.47 Å (C–N–C 123 to 124°)", "S": "1 C at 1.69 Å", "Cl": "1 C at 1.74 Å"}, "lowest_mixture_of_other_formulas": [{"formula": "C", "share_of_atoms": 0.379}, {"formula": "H2O", "space_group": "R-3", "share_of_atoms": 0.171, "formation_energy_eV_per_atom": -1.067, "structure_is_from": "the Materials Project"}, {"formula": "NH4Cl", "space_group": "P-43m", "share_of_atoms": 0.171, "formation_energy_eV_per_atom": -0.706, "structure_is_from": "the Materials Project"}, {"formula": "(NH4)2S", "space_group": "Fm-3m", "share_of_atoms": 0.118, "formation_energy_eV_per_atom": -0.377, "structure_is_from": "OQMD"}, {"formula": "CH4", "space_group": "I-43m", "share_of_atoms": 0.107, "formation_energy_eV_per_atom": -0.258, "structure_is_from": "the Materials Project"}, {"formula": "(NH4)2S5", "space_group": "P2_1/c", "share_of_atoms": 0.054, "formation_energy_eV_per_atom": -0.3, "structure_is_from": "the Materials Project"}], "energy_above_that_mixture_meV_per_atom": 210}, "structure": {"cell": {"a": 7.22, "b": 9.216, "c": 11.935, "alpha": 72.55, "beta": 88.58, "gamma": 69.84}, "sites": [["C", "2i", -0.0013, 0.2747, 0.3287], ["C", "2i", 0.0048, 0.8866, 0.1481], ["C", "2i", 0.1164, 0.9827, 0.1682], ["C", "2i", 0.1222, 0.1894, 0.2482], ["C", "2i", 0.1296, 0.7243, 0.1366], ["C", "2i", 0.1513, 0.6174, 0.3617], ["C", "2i", 0.1828, 0.3042, 0.9127], ["C", "2i", 0.1945, 0.0744, 0.8502], ["C", "2i", 0.2215, 0.5978, 0.2554], ["C", "2i", 0.2361, 0.4993, 0.4685], ["C", "2i", 0.34, 0.9268, 0.8295], ["C", "2i", 0.3792, 0.4565, 0.2578], ["C", "2i", 0.392, 0.3601, 0.4681], ["C", "2i", 0.4652, 0.3373, 0.3636], ["H", "2i", -0.0187, 0.1867, 0.4094], ["H", "2i", 0.0297, 0.7266, 0.3621], ["H", "2i", 0.0716, 0.348, 0.3529], ["H", "2i", 0.0833, 0.5782, 0.0385], ["H", "2i", 0.1475, 0.6452, 0.7152], ["H", "2i", 0.1389, 0.2744, 0.1656], ["H", "2i", 0.1825, 0.5148, 0.5511], ["H", "2i", 0.2511, 0.7367, 0.0823], ["H", "2i", 0.2696, 0.109, 0.2898], ["H", "2i", 0.2989, 0.8205, 0.867], ["H", "2i", 0.3437, 0.9467, 0.7346], ["H", "2i", 0.4281, 0.1508, 0.8661], ["H", "2i", 0.436, 0.4394, 0.176], ["H", "2i", 0.4116, 0.7717, 0.6344], ["H", "2i", 0.4877, 0.9035, 0.8661], ["O", "2i", 0.0192, 0.0924, 0.2213], ["O", "2i", 0.2878, 0.9608, 0.1433], ["N", "2i", 0.009, 0.6671, 0.0752], ["N", "2i", 0.2789, 0.18, 0.8688], ["S", "2i", 0.3078, 0.4078, 0.9525], ["Cl", "2i", 0.4972, 0.2114, 0.6012]], "relaxed_in": "r²SCAN+rVV10", "before_relaxation": {"source": "a measured one from the Crystallography Open Database", "space_group": "P-1", "cell": {"a": 7.342, "b": 9.49, "c": 12.042, "alpha": 73.82, "beta": 88.51, "gamma": 70.26}, "sites": [["C", "2i", 0.0083, 0.2561, 0.3271], ["C", "2i", 0.0079, 0.8759, 0.1529], ["C", "2i", 0.1218, 0.9691, 0.1732], ["C", "2i", 0.1261, 0.1724, 0.2526], ["C", "2i", 0.1301, 0.7183, 0.1403], ["C", "2i", 0.1506, 0.614, 0.3616], ["C", "2i", 0.1778, 0.3063, 0.9131], ["C", "2i", 0.1863, 0.0842, 0.8481], ["C", "2i", 0.2198, 0.5977, 0.2561], ["C", "2i", 0.2329, 0.5008, 0.4644], ["C", "2i", 0.3307, 0.939, 0.8324], ["C", "2i", 0.375, 0.4642, 0.2572], ["C", "2i", 0.3839, 0.3695, 0.4625], ["C", "2i", 0.4569, 0.3507, 0.356], ["H", "2i", 0.0077, 0.1839, 0.4009], ["H", "2i", 0.0469, 0.7027, 0.3633], ["H", "2i", 0.0608, 0.3317, 0.3379], ["H", "2i", 0.0687, 0.6038, 0.0368], ["H", "2i", 0.1219, 0.6916, 0.7078], ["H", "2i", 0.1434, 0.2452, 0.1821], ["H", "2i", 0.1856, 0.514, 0.5345], ["H", "2i", 0.236, 0.732, 0.0922], ["H", "2i", 0.2528, 0.1073, 0.2916], ["H", "2i", 0.283, 0.8539, 0.8605], ["H", "2i", 0.3512, 0.9532, 0.7515], ["H", "2i", 0.3901, 0.1712, 0.8537], ["H", "2i", 0.4247, 0.4523, 0.1873], ["H", "2i", 0.4403, 0.7383, 0.6461], ["H", "2i", 0.451, 0.916, 0.8749], ["O", "2i", 0.0259, 0.0762, 0.2252], ["O", "2i", 0.2882, 0.9466, 0.1495], ["N", "2i", 0.0115, 0.6617, 0.0799], ["N", "2i", 0.2713, 0.1857, 0.8693], ["S", "2i", 0.3025, 0.4033, 0.9578], ["Cl", "2i", 0.4842, 0.2264, 0.5916]]}}, "measured": ["Measured at 292 K: a = 7.342 Å, b = 9.490 Å, c = 12.042 Å, α = 73.82°, β = 88.51° and γ = 70.26° (Nayak et al., Acta Crystallographica E, 2009; COD 2223560). The relaxed volume is 6.3% smaller. In the measured cell, the relaxed fractional coordinates put every atom but H within 0.18 Å of its measured place, and every H within 0.40 Å. A measured place of H is often rough, above all where it was found with X-rays, which hardly see H and put it too near the atom that it is bonded to."], "notes_on_the_results": {"notes": ["DFT reaches this structure both by itself and after a learned potential has taken the relaxation's first steps. No distortion of lower symmetry was looked for, except any that an order of spins or orbitals brings, so the crystal may be unstable against one.", "Its volume ends 6% smaller than in the measured structure from which it began. The calculation leaves out thermal and zero-point expansion.", "The strongest bonds, judged by their lengths, form separate C₁₄H₁₅O₂N₂SCl groups, and the shortest contact between those is H–O at 1.97 Å. Between atoms other than H it is O–N at 2.96 Å.", "No moments survive from a start with parallel spins.", "The band gap is indirect, from the zone-boundary point k = (0.5, 0.5, 0) to Γ. The least direct gap lies at a point near k = (0.21, 0.21, 0.03). Here k is in the reciprocal axes of the conventional cell."]}, "run_times": {"relaxation_and_ground_state": ["The learned potential PET-MAD, first guess at the structure, which DFT may not use (70 atoms): 49 s on 4 vCPUs (Intel Xeon).", "r²SCAN+rVV10 single point, 2 runs (70 atoms, 18 k-points, spin-polarised): 16 to 17 s each on 16 vCPUs (AMD EPYC).", "r²SCAN+rVV10 relaxation, 4 runs (70 atoms): from 11 s (18 k-points, 2 steps) to 52 s (18 k-points, 16 steps) on 16 vCPUs (AMD EPYC), summing to 2.2 min.", "r²SCAN+rVV10 single point with band energies, 2 runs (70 atoms, 18 k-points): 15 s (bands at 44 k-points) and 30 s (bands at 95 k-points) on 16 vCPUs (AMD EPYC).", "Together these used 60 vCPU-minutes."]}}